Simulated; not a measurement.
{"formula": "Cs2Sr2(CO3)3", "space_group": "I2_13", "property": "elastic stiffness", "method": {"name": "r²SCAN, from the stresses under strains of about 1% with the atoms relaxed, at 0 K", "program": "dft", "known_error": "In our tests of r²SCAN on semiconductors and insulators without moments, the bulk modulus was typically 6% from the measured one (167 crystals), and the shear modulus 4%, mostly too high (57)."}, "notes": ["The constants are the independent ones, in Voigt's notation.", "The first three moduli are a polycrystal's, as Hill's means of Reuss's and Voigt's bounds, and they give the sound speeds and the Debye temperature. The hydrostatic bulk modulus is a single crystal's, in the limit of zero pressure. The minimum conductivity is Cahill's estimate of what vibrations alone would carry in the same solid fully disordered, at high temperature, and isn't the crystal's.", "An elastically stable crystal can still have unstable vibrations.", "The remaining notes are on the crystal's structure and ground state.", "The gap in r²SCAN is typically 20 to 30% too narrow, by our tests."], "structure": {"cell": {"a": 10.058}, "sites": [["Cs", "8a", 0.305, 0.305, 0.305], ["Sr", "8a", 0.0468, 0.0468, 0.0468], ["C", "12b", 0.3448, 0, 0.25], ["O", "12b", 0.4732, 0, 0.25], ["O", "24c", -0.0037, 0.3612, 0.2818]], "relaxed_in": "r²SCAN", "starting_structure": "a calculated one from the Materials Project"}, "values": {"bulk_modulus_GPa": 43.3, "shear_modulus_GPa": 17.2, "young_modulus_GPa": 45.5, "poisson_ratio": 0.32, "elastically_stable": true, "elastic_constants_GPa": {"C11": 83.3, "C12": 23.3, "C44": 11.6}, "density_g_per_cm3": 4.05, "hydrostatic_bulk_modulus_GPa": 43.3, "bulk_modulus_bounds_GPa": [43.3, 43.3], "shear_modulus_bounds_GPa": [15.4, 19.0], "universal_anisotropy_index": 1.2, "bulk_over_shear_modulus": 2.52, "young_moduli_along_x_y_z_GPa": [73.1, 73.1, 73.1], "linear_compressibilities_along_x_y_z_per_TPa": [7.7, 7.7, 7.7], "longitudinal_sound_speed_km_per_s": 4.04, "transverse_sound_speed_km_per_s": 2.06, "mean_sound_speed_km_per_s": 2.31, "debye_temperature_K": 273, "minimum_lattice_thermal_conductivity_W_per_m_K": 0.72}, "ground_state": {"method": "r²SCAN", "program": "dft", "energy_above_hull_meV_per_atom": 2, "magnetic_order": "none"}, "run_times": {"this_property": ["r²SCAN relaxation in a fixed cell for the elastic constants, 3 runs (32 atoms, 32 k-points): from 14 s (2 steps) to 62 s (7 steps) on 16 vCPUs (AMD EPYC), summing to 2.1 min."]}}